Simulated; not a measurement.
{"formula": "Ca2Mn2Si2C", "space_group": "C2/m", "property": "orbital make-up of the electronic states", "method": {"name": "r²SCAN, with Löwdin's projections of the states", "program": "our DFT code", "known_error": "In our tests on 61 crystals, our DFT code and VASP agreed within 0.05 eV on a centre and 1 point on a share nine times in ten, but another choice of orbitals often changes a share by 10 to 60% of itself, and typically moves a centre by 0.1 eV, or by 0.3 for an early metal's d and 0.7 for a metal's p."}, "notes": ["Our DFT code projects the states on free atoms' orbitals, made orthogonal by Löwdin's method, and our own script averages over energy, so counts and shares are approximate.", "A shell's centre is the mean energy of the middle 80% of its filled states, over all its element's atoms, and its marks are the means around their 10% and 90% points. Its count includes its share of the bonds, so a formally empty shell has one too.", "Energies are from the Fermi level, and states are counted down to −12 eV, or −17 for Si 3p and C 2p. A shell may have gaps between its marks, so its centre is a mean and needn't be a level. Weight in a distant band can pull a mark far out, and the centre too.", "Densities of states are of both spins, and are converged to about 5%, except beside narrow peaks and in dips. Those at the Fermi level are averaged over about 0.1 eV, so beside a steep edge they take in its tail.", "The rest of the states lies in shells that aren't named, such as most elements' outer s, or in no orbital, as between the atoms. Most metals' empty p shells aren't projected on, so their neighbours' counts and shares take in part of that weight.", "The empty d shell of Ca is projected on for the shares, and not for the counts.", "The d shell of Ca is wide enough to take in part of the neighbours' states, so its weight at the Fermi level can be too high.", "The remaining notes are on the crystal's structure and ground state.", "r²SCAN can give a metal moments that are too large, or that the real one lacks, and can choose the wrong order."], "values": {"filled_shells": {"Mn 3d": {"electrons_per_atom": 5.7, "centre_eV": -3.01, "lower_mark_eV": -4.7, "upper_mark_eV": -1.1}, "Si 3p": {"electrons_per_atom": 3.6, "centre_eV": -2.81, "lower_mark_eV": -5.4, "upper_mark_eV": -1.1}, "C 2p": {"electrons_per_atom": 3.5, "centre_eV": -3.49, "lower_mark_eV": -4.8, "upper_mark_eV": -1.6}}, "states_at_the_fermi_level_per_eV_per_atom": 0.19, "mean_states_per_eV_per_atom_in_ranges_from_the_fermi_level": {"−1.5 to 0 eV": 0.43, "−0.3 to 0 eV": 0.16, "0 to 0.3 eV": 0.45, "0 to 1.5 eV": 0.67}, "shares_at_the_fermi_level_percent": {"Mn 3d": 52, "Ca 3d": 18, "Si 3p": 12, "C 2p": 7, "the rest": 11}, "states_at_the_fermi_level_per_eV_per_atom_of_its_element": {"Ca 3d": 0.12, "Mn 3d": 0.35, "Si 3p": 0.08, "C 2p": 0.09}}, "structure": {"cell": {"a": 10.888, "b": 4.055, "c": 7.082, "beta": 129.83}, "sites": [["Ca", "4i", 0.4312, 0, 0.7004], ["Mn", "4i", 0.1989, 0, 0.0844], ["Si", "4i", 0.1442, 0, 0.6956], ["C", "2a", 0, 0, 0]], "relaxed_in": "r²SCAN", "starting_structure": "a calculated one, made by putting other elements into a structure from the Materials Project or the Crystallography Open Database and relaxing it with the learned potential PET-OMat"}, "ground_state": {"method": "r²SCAN", "program": "our DFT code", "energy_above_hull_meV_per_atom": 70, "magnetic_order": "antiferromagnetic"}, "notes_on_the_results": {"notes": ["Within 1.5 eV of the Fermi level the density of states, per eV and atom and averaged over about 0.1 eV, is highest (0.84) at +1.00 eV. Within 1.5 eV of the Fermi level it is lowest (0.15) at −0.10 eV."]}, "run_times": {"this_property": ["Our DFT code, r²SCAN single point with density of states, 2 runs (14 atoms, 324 k-points, 1,734-point k-mesh for the density of states, spin-polarised): 65 s each on 16 vCPUs (AMD EPYC).", "Of these, the runs added for the analysis of the shells (methods run: r²SCAN) used 17 vCPU-minutes.", "Of these, the runs added for the analysis of the Fermi level (methods run: r²SCAN) used 17 vCPU-minutes.", "A calculation may also rest on runs that weren't added for it."]}}